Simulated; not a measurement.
{"formula": "Y2ThRu3", "space_group": "P-3m1", "property": "optical response and colour of a metal", "method": {"name": "r²SCAN", "program": "dft", "known_error": "In our tests on 21 metals, its reflectance near 633 nm missed the measured one by 4 percentage points in the median, but by 19 to 28 in copper, TiN and AuAl₂, and in an earlier test by 38 in VN."}, "notes": ["The spectrum is that of independent particles, without local fields or spin–orbit coupling. The free electrons' damping isn't calculated, but taken as 0.1 eV. The transitions between bands are smeared by 0.1 eV, and their lifetimes, which would smooth peaks and dips, are left out.", "A reflectance is a flat surface's at normal incidence, and the colour is that of its mirror reflection in daylight. They and ε are means over polarisations. The film is free-standing and has that mean ε, and the sunlight is AM1.5G. The sphere is far smaller than the wavelength, and a value for a range is a mean over photon energy. The dip is the lowest clear local minimum from 390 to 750 nm, and its place is only rough.", "The lowest plasmon is taken as the first energy at which ε₁ rises through zero with an ε₂ under 2, or under 5 if that zero is sharp. The strongest peak of energy loss can lie far higher. Over 8 eV ε₁ often grazes zero, so the plasmon can be many eV wide, and another zero could have counted. Its energy hasn't been tested against measurement."], "values": {"unscreened_plasma_energy_of_free_electrons_eV": 4.98, "least_unscreened_plasma_energy_over_polarisations_eV": 4.65, "polarisation_of_plasmon_and_onset": "along c", "lowest_plasmon_eV": 11.74, "interband_onset_eV": null, "reflectance_percent": {"450 nm": 43, "550 nm": 45, "633 nm": 45, "650 nm": 46}, "permittivity_at_633_nm": {"ε1": 2.5, "ε2": 14}, "dip_in_reflectance": {"wavelength_nm": 440, "reflectance_percent": 43}, "interband_ε2": {"0.5 eV": 48, "0.75 eV": 42, "1 eV": 32, "1.25 eV": 24, "1.5 eV": 17, "2 eV": 14, "3 eV": 15, "5 eV": 11}, "colour_CIELAB": {"L*": 73, "a*": 0, "b*": 1, "C*": 1}, "sunlight_absorbed_by_an_opaque_piece_percent": 44, "daylight_through_a_10_nm_film_percent": 30, "width_of_hyperbolic_range_eV": 0.0, "absorption_of_a_small_sphere_in_water_um2_per_um3": {"400 to 700 nm": 14, "700 to 1350 nm": 6.8}, "mean_interband_ε2_from_800_to_2500_nm": 32}, "structure": {"cell": {"a": 4.864, "c": 5.963}, "sites": [["Y", "2d", "1/3", "2/3", 0.3438], ["Th", "1a", 0, 0, 0], ["Ru", "1b", 0, 0, 0.5], ["Ru", "2d", "1/3", "2/3", 0.8418]], "relaxed_in": "r²SCAN", "starting_structure": "a calculated one from the Alexandria database"}, "ground_state": {"method": "r²SCAN", "program": "dft", "energy_above_hull_meV_per_atom": 7, "magnetic_order": "none"}, "notes_on_the_results": {"notes": ["The free electrons' plasma energy is 4.98 eV (4.6 across c and 5.6 along c). The plasmon is given for light polarised along c, where the crystal conducts best. That polarisation's ε₁ first rises through zero at 1.78 eV, but with an ε₂ of 15 that is too damped to count as a plasmon. The lowest zero that is sharp, or has little loss, is the plasmon at 11.74 eV.", "Up to 8 eV, the mean ε₂ of the transitions between bands has a local peak of 21 at 3.7 eV. For light polarised along c, the ε₂ of the transitions between bands is already over 1 at 0.3 eV, the lowest energy that is looked at, so no onset is given. A clear window, in which it stays under 1 just above the plasmon, is looked for only where the plasmon lies under 5 eV.", "The absorption of a small sphere of it in water has no strong, clear peak between 0.5 and 5 eV, but rises to 48 μm² per μm³ by 5 eV. The sphere's plasmon needs ε₁ near −3.5 and a small ε₂.", "From 3.76 eV to 3.86 eV, ε₁ is negative for one polarisation and positive for another. But to count as hyperbolic it has to be larger in size than ε₂ in both, and no such range is 0.05 eV wide. Within that stretch it comes nearest at 3.80 eV, where ε is −0.98 + 21i across c and 0.70 + 18i along c."]}, "run_times": {"this_property": ["r²SCAN single point with independent-particle optics (6 atoms, 486 k-points, 115 bands, k·p interpolation between the k-points): 1.7 min on 4 vCPUs (Intel Xeon)."]}}